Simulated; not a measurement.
{"formula": "Ca7Cu17O24", "space_group": "Pm", "property": "a calculation that gave no result", "of": {"calculation": "a switching path"}, "method": {"name": "a switching path, for the crystal as relaxed in r²SCAN", "program": "The DFT code for the ground state"}, "notes": ["The remaining notes are on the crystal's structure and ground state.", "A non-collinear magnetic order, of which none was calculated, may be lower.", "r²SCAN can choose the wrong magnetic order, or give one to a crystal that really has none."], "caution": "The crystal's structure or ground state is in some doubt; see the notes after the results.", "structure": {"cell": {"a": 3.529, "b": 16.149, "c": 10.04, "beta": 91.29}, "sites": [["Ca", "1a", 0, 0, 0], ["Ca", "2c", 0.0186, 0.2524, 0.9991], ["Ca", "2c", 0.2539, 0.1273, 0.5011], ["Ca", "2c", 0.2842, 0.3768, 0.5037], ["Cu", "1a", 0.7609, 0, 0.3365], ["Cu", "1a", 0.7676, 0, 0.6669], ["Cu", "1b", 0.1174, 0.5, 0.9992], ["Cu", "1b", 0.7606, 0.5, 0.3318], ["Cu", "1b", 0.8321, 0.5, 0.678], ["Cu", "2c", 0.4892, 0.3781, 0.1613], ["Cu", "2c", 0.4966, 0.1261, 0.8346], ["Cu", "2c", 0.5029, 0.1261, 0.1634], ["Cu", "2c", 0.5318, 0.3805, 0.8447], ["Cu", "2c", 0.7631, 0.2526, 0.3332], ["Cu", "2c", 0.7731, 0.2525, 0.671], ["O", "1a", 0.0079, 0, 0.5028], ["O", "1a", 0.5226, 0, 0.8319], ["O", "1a", 0.5311, 0, 0.1659], ["O", "1b", 0.0003, 0.5, 0.5023], ["O", "1b", 0.4747, 0.5, 0.1673], ["O", "1b", 0.6954, 0.5, 0.8592], ["O", "2c", 0.2169, 0.3847, 0.9963], ["O", "2c", 0.2527, 0.1251, 0.9977], ["O", "2c", 0.5266, 0.2534, 0.837], ["O", "2c", 0.5389, 0.253, 0.1602], ["O", "2c", 0.7282, 0.127, 0.3352], ["O", "2c", 0.7339, 0.3769, 0.3313], ["O", "2c", 0.7369, 0.1269, 0.6688], ["O", "2c", 0.7693, 0.3769, 0.6764], ["O", "2c", 0.9942, 0.2536, 0.5028]], "relaxed_in": "r²SCAN", "starting_structure": "a calculated one from the Materials Project"}, "ground_state": {"method": "r²SCAN", "program": "dft", "energy_above_hull_meV_per_atom": 48, "magnetic_order": "ferrimagnetic"}, "notes_on_the_results": {"notes": ["The polarisation would be the change from a reference, a non-polar structure halfway to the reversed crystal, and each one that DFT was given couldn't be relaxed, or changed too far as it relaxed. The search found only far references, which take a large shear, or a shift of over 1.2 Å for some atom or 0.56 Å as a root mean square. A real crystal may well not switch by so long a route.", "The remaining notes are on the crystal's structure and ground state.", "The crystal's relaxation began in space group Pmm2 with 48 atoms in the primitive cell, and didn't keep that symmetry.", "Without a U, the gap in r²SCAN of a compound with moments on an open d shell can be several times too narrow."]}, "run_times": {"this_calculation": ["r²SCAN relaxation, unconverged (48 atoms, 32 k-points, spin-polarised, 40 steps): 15 min on 16 vCPUs (AMD EPYC).", "r²SCAN relaxation, 2 runs (48 atoms, spin-polarised): 2.0 min (72 k-points, 2 steps) and 2.3 min (32 k-points, 8 steps) on 16 vCPUs (AMD EPYC).", "r²SCAN single point (48 atoms, 168 k-points, spin-polarised): 3.7 min on 16 vCPUs (AMD EPYC).", "Together these used 6.1 vCPU-hours."]}}